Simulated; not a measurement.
{"material": "amorphous Ga₀.₈Nb₀.₂O₁.₇ on 4H-SiC", "family": "amorphous insulators on GaN and silicon carbide", "design": {"channel": "4H-SiC", "host": "Ga", "guest": "Nb", "share": 0.2, "nitrogen": 0}, "what": "one periodic stack of amorphous Ga₀.₈Nb₀.₂O₁.₇ and 4H-SiC(0001), with two interfaces", "formula": "Ga32Nb8C120H24O80Si120", "method": "Quenched from the melt with the learned potential PET-MAD, and partly relaxed in r²SCAN with the channel's inner planes held. The barriers use this stack's line-up, HSE06 edges for the channel, and dielectric-dependent PBE0 edges for the vibrating glass. The channel is two mirrored halves, whose backs are capped with hydrogen and face each other across a gap.", "check_against_measurements": {"summary": "Barriers for holes were compared with 18 photoemission values from three groups, mostly of simple oxides on GaN. A change of insulator within one group's values was 0.63 eV off, against 1.03 eV for predicting no change, but among the metal oxides alone it was hardly better than predicting no change. Barriers for electrons failed the same check (1.6 eV off, no better than no change), and oxynitrides, the interface's own dipole and the other properties are unchecked.", "properties": {"barrier for holes": {"bar": "missed, with an error in a change of 0.63 eV, where 0.5 was allowed and predicting no change gives 1.03", "least_change_taken_as_resolved": "0.65 eV"}}, "failed": {"barrier for electrons": "an error in a change of 1.63 eV, against a bar of 0.50 and 1.60 for predicting no change"}}, "known_limit": "Against 12 measured cases on GaN and SiC, ten of this method's conduction edges were within about 0.8 eV, as often high as low. MgO's was about 3 eV too low, and that of an oxide of Al and Ti 1.5 eV too high. So a change in the barrier for electrons between insulators was no better than predicting none.", "caveats": ["By our own rule, a cell is partly crystallised if its cations' strongest Bragg peak is over half a perfect crystal's. Glassy ones have 0.15 to 0.4 of it, and some lie between.", "The hybrid's gaps of these glasses can miss those of real films by about 2 eV either way. Silica's is 9.9 eV against a measured 8.9 (Afanas'ev and Stesmans, 2000), and MgO's barriers on GaN are 2.3 eV for holes and 0.1 for electrons, against a measured 1.2 and 2.8 (Supardan and colleagues, 2019)."], "quench_ps": 15.0, "partly_crystallised": false, "strongest_bragg_peak_of_the_cations": 0.26, "barriers_ev": {"electrons": -0.4, "holes": 2.67}, "r2scan_gap_at_one_k_point_ev": 1.928, "largest_force_left_ev_angstrom": 0.498, "structure_from_learned_potential": {"lattice_angstrom": [[9.228, 5.328, 0.0], [-9.228, 5.328, 0.0], [0.0, 0.0, 45.331]], "sites_fractional": [["Si", 0.9976, 0.4979, 0.6049], ["Si", 0.1657, 0.8365, 0.6038], ["Si", 0.9962, 0.9954, 0.6067], ["Si", 0.1644, 0.3353, 0.6047], ["Si", 0.3326, 0.6698, 0.6045], ["Si", 0.3322, 0.1681, 0.6033], ["Si", 0.4941, 0.501, 0.6044], ["Si", 0.6605, 0.8367, 0.6076], ["Si", 0.4991, 0.0024, 0.6034], ["Si", 0.667, 0.3338, 0.603], ["Si", 0.8341, 0.6682, 0.6057], ["Si", 0.8317, 0.1675, 0.6045], ["C", 0.1642, 0.6671, 0.5914], ["C", 0.3328, 0.0019, 0.5899], ["C", 0.1636, 0.1666, 0.5918], ["C", 0.3303, 0.5016, 0.5904], ["C", 0.4973, 0.8355, 0.5904], ["C", 0.4996, 0.3363, 0.5904], ["C", 0.6642, 0.6686, 0.5928], ["C", 0.8311, 0.9994, 0.5921], ["C", 0.6659, 0.1671, 0.5899], ["C", 0.8329, 0.5007, 0.5908], ["C", 0.9986, 0.8333, 0.5901], ["C", 0.9985, 0.3328, 0.5903], ["Si", 0.166, 0.6665, 0.5494], ["Si", 0.3331, 0.0001, 0.5486], ["Si", 0.1654, 0.1663, 0.5496], ["Si", 0.3328, 0.5003, 0.549], ["Si", 0.4998, 0.8337, 0.5491], ["Si", 0.5, 0.3342, 0.5488], ["Si", 0.6664, 0.6676, 0.5501], ["Si", 0.8329, 0.9994, 0.55], ["Si", 0.6667, 0.1665, 0.5486], ["Si", 0.8336, 0.5005, 0.5492], ["Si", 0.9995, 0.8334, 0.5492], ["Si", 0.9998, 0.333, 0.549], ["C", 0.1667, 0.5, 0.5352], ["C", 0.3333, 0.8333, 0.5352], ["C", 0.1667, 1.0, 0.5352], ["C", 0.3333, 0.3333, 0.5352], ["C", 0.5, 0.6667, 0.5352], ["C", 0.5, 0.1667, 0.5352], ["C", 0.6667, 0.5, 0.5352], ["C", 0.8333, 0.8333, 0.5352], ["C", 0.6667, 1.0, 0.5352], ["C", 0.8333, 0.3333, 0.5352], ["C", 0.0, 0.6667, 0.5352], ["C", 0.0, 0.1667, 0.5352], ["Si", 0.1667, 0.5, 0.4934], ["Si", 0.3333, 0.8333, 0.4934], ["Si", 0.1667, 1.0, 0.4934], ["Si", 0.3333, 0.3333, 0.4934], ["Si", 0.5, 0.6667, 0.4934], ["Si", 0.5, 0.1667, 0.4934], ["Si", 0.6667, 0.5, 0.4934], ["Si", 0.8333, 0.8333, 0.4934], ["Si", 0.6667, 1.0, 0.4934], ["Si", 0.8333, 0.3333, 0.4934], ["Si", 0.0, 0.6667, 0.4934], ["Si", 0.0, 0.1667, 0.4934], ["C", 0.1667, 0.6667, 0.4795], ["C", 0.3333, 0.0, 0.4795], ["C", 0.1667, 0.1667, 0.4795], ["C", 0.3333, 0.5, 0.4795], ["C", 0.5, 0.8333, 0.4795], ["C", 0.5, 0.3333, 0.4795], ["C", 0.6667, 0.6667, 0.4795], ["C", 0.8333, 0.0, 0.4795], ["C", 0.6667, 0.1667, 0.4795], ["C", 0.8333, 0.5, 0.4795], ["C", 0.0, 0.8333, 0.4795], ["C", 0.0, 0.3333, 0.4795], ["Si", 0.1667, 0.6667, 0.4379], ["Si", 0.3333, 0.0, 0.4379], ["Si", 0.1667, 0.1667, 0.4379], ["Si", 0.3333, 0.5, 0.4379], ["Si", 0.5, 0.8333, 0.4379], ["Si", 0.5, 0.3333, 0.4379], ["Si", 0.6667, 0.6667, 0.4379], ["Si", 0.8333, 0.0, 0.4379], ["Si", 0.6667, 0.1667, 0.4379], ["Si", 0.8333, 0.5, 0.4379], ["Si", 0.0, 0.8333, 0.4379], ["Si", 0.0, 0.3333, 0.4379], ["C", 1.0, 0.5, 0.4241], ["C", 0.1667, 0.8333, 0.4241], ["C", 0.0, 0.0, 0.4241], ["C", 0.1667, 0.3333, 0.4241], ["C", 0.3333, 0.6667, 0.4241], ["C", 0.3333, 0.1667, 0.4241], ["C", 0.5, 0.5, 0.4241], ["C", 0.6667, 0.8333, 0.4241], ["C", 0.5, 1.0, 0.4241], ["C", 0.6667, 0.3333, 0.4241], ["C", 0.8333, 0.6667, 0.4241], ["C", 0.8333, 0.1667, 0.4241], ["Si", 1.0, 0.5, 0.3824], ["Si", 0.1667, 0.8333, 0.3824], ["Si", 0.0, 0.0, 0.3824], ["Si", 0.1667, 0.3333, 0.3824], ["Si", 0.3333, 0.6667, 0.3824], ["Si", 0.3333, 0.1667, 0.3824], ["Si", 0.5, 0.5, 0.3824], ["Si", 0.6667, 0.8333, 0.3824], ["Si", 0.5, 1.0, 0.3824], ["Si", 0.6667, 0.3333, 0.3824], ["Si", 0.8333, 0.6667, 0.3824], ["Si", 0.8333, 0.1667, 0.3824], ["C", 0.1667, 0.6667, 0.3684], ["C", 0.3333, 0.0, 0.3684], ["C", 0.1667, 0.1667, 0.3684], ["C", 0.3333, 0.5, 0.3684], ["C", 0.5, 0.8333, 0.3684], ["C", 0.5, 0.3333, 0.3684], ["C", 0.6667, 0.6667, 0.3684], ["C", 0.8333, 0.0, 0.3684], ["C", 0.6667, 0.1667, 0.3684], ["C", 0.8333, 0.5, 0.3684], ["C", 0.0, 0.8333, 0.3684], ["C", 0.0, 0.3333, 0.3684], ["H", 0.1667, 0.6667, 0.3448], ["H", 0.3333, 0.0, 0.3448], ["H", 0.1667, 0.1667, 0.3448], ["H", 0.3333, 0.5, 0.3448], ["H", 0.5, 0.8333, 0.3448], ["H", 0.5, 0.3333, 0.3448], ["H", 0.6667, 0.6667, 0.3448], ["H", 0.8333, 0.0, 0.3448], ["H", 0.6667, 0.1667, 0.3448], ["H", 0.8333, 0.5, 0.3448], ["H", 0.0, 0.8333, 0.3448], ["H", 0.0, 0.3333, 0.3448], ["Si", 0.9998, 0.5044, 0.0003], ["Si", 0.1668, 0.8385, 0.9999], ["Si", 0.9999, 0.0026, 0.0003], ["Si", 0.1662, 0.3358, 0.9993], ["Si", 0.3332, 0.6732, 0.9989], ["Si", 0.3312, 0.1694, 0.0015], ["Si", 0.5027, 0.5035, 0.9994], ["Si", 0.6657, 0.8356, 0.0], ["Si", 0.4988, 0.0057, 0.9988], ["Si", 0.6674, 0.3362, 0.9984], ["Si", 0.8347, 0.6714, 0.9998], ["Si", 0.8314, 0.1697, 0.9994], ["C", 0.1668, 0.6711, 0.0137], ["C", 0.3328, 0.0031, 0.0142], ["C", 0.1653, 0.1695, 0.0145], ["C", 0.3346, 0.5045, 0.0124], ["C", 0.4997, 0.8384, 0.0133], ["C", 0.5006, 0.3359, 0.0134], ["C", 0.6673, 0.669, 0.014], ["C", 0.8334, 0.0037, 0.0134], ["C", 0.6663, 0.1703, 0.0133], ["C", 0.8318, 0.5027, 0.0134], ["C", 0.9999, 0.8361, 0.0141], ["C", 0.9995, 0.336, 0.0133], ["Si", 0.1668, 0.6675, 0.0553], ["Si", 0.3333, 0.0002, 0.0556], ["Si", 0.1662, 0.1671, 0.0557], ["Si", 0.3337, 0.5009, 0.0548], ["Si", 0.4997, 0.8343, 0.055], ["Si", 0.5005, 0.334, 0.0552], ["Si", 0.6667, 0.6668, 0.0554], ["Si", 0.8334, 0.0008, 0.0552], ["Si", 0.6665, 0.1673, 0.055], ["Si", 0.8326, 0.5003, 0.0551], ["Si", 0.9999, 0.8336, 0.0555], ["Si", 0.9998, 0.3335, 0.0551], ["C", 0.1667, 0.5, 0.0693], ["C", 0.3333, 0.8333, 0.0693], ["C", 0.1667, 1.0, 0.0693], ["C", 0.3333, 0.3333, 0.0693], ["C", 0.5, 0.6667, 0.0693], ["C", 0.5, 0.1667, 0.0693], ["C", 0.6667, 0.5, 0.0693], ["C", 0.8333, 0.8333, 0.0693], ["C", 0.6667, 1.0, 0.0693], ["C", 0.8333, 0.3333, 0.0693], ["C", 0.0, 0.6667, 0.0693], ["C", 0.0, 0.1667, 0.0693], ["Si", 0.1667, 0.5, 0.1111], ["Si", 0.3333, 0.8333, 0.1111], ["Si", 0.1667, 1.0, 0.1111], ["Si", 0.3333, 0.3333, 0.1111], ["Si", 0.5, 0.6667, 0.1111], ["Si", 0.5, 0.1667, 0.1111], ["Si", 0.6667, 0.5, 0.1111], ["Si", 0.8333, 0.8333, 0.1111], ["Si", 0.6667, 1.0, 0.1111], ["Si", 0.8333, 0.3333, 0.1111], ["Si", 0.0, 0.6667, 0.1111], ["Si", 0.0, 0.1667, 0.1111], ["C", 0.1667, 0.6667, 0.125], ["C", 0.3333, 0.0, 0.125], ["C", 0.1667, 0.1667, 0.125], ["C", 0.3333, 0.5, 0.125], ["C", 0.5, 0.8333, 0.125], ["C", 0.5, 0.3333, 0.125], ["C", 0.6667, 0.6667, 0.125], ["C", 0.8333, 0.0, 0.125], ["C", 0.6667, 0.1667, 0.125], ["C", 0.8333, 0.5, 0.125], ["C", 0.0, 0.8333, 0.125], ["C", 0.0, 0.3333, 0.125], ["Si", 0.1667, 0.6667, 0.1666], ["Si", 0.3333, 0.0, 0.1666], ["Si", 0.1667, 0.1667, 0.1666], ["Si", 0.3333, 0.5, 0.1666], ["Si", 0.5, 0.8333, 0.1666], ["Si", 0.5, 0.3333, 0.1666], ["Si", 0.6667, 0.6667, 0.1666], ["Si", 0.8333, 0.0, 0.1666], ["Si", 0.6667, 0.1667, 0.1666], ["Si", 0.8333, 0.5, 0.1666], ["Si", 0.0, 0.8333, 0.1666], ["Si", 0.0, 0.3333, 0.1666], ["C", 1.0, 0.5, 0.1804], ["C", 0.1667, 0.8333, 0.1804], ["C", 0.0, 0.0, 0.1804], ["C", 0.1667, 0.3333, 0.1804], ["C", 0.3333, 0.6667, 0.1804], ["C", 0.3333, 0.1667, 0.1804], ["C", 0.5, 0.5, 0.1804], ["C", 0.6667, 0.8333, 0.1804], ["C", 0.5, 1.0, 0.1804], ["C", 0.6667, 0.3333, 0.1804], ["C", 0.8333, 0.6667, 0.1804], ["C", 0.8333, 0.1667, 0.1804], ["Si", 1.0, 0.5, 0.2222], ["Si", 0.1667, 0.8333, 0.2222], ["Si", 0.0, 0.0, 0.2222], ["Si", 0.1667, 0.3333, 0.2222], ["Si", 0.3333, 0.6667, 0.2222], ["Si", 0.3333, 0.1667, 0.2222], ["Si", 0.5, 0.5, 0.2222], ["Si", 0.6667, 0.8333, 0.2222], ["Si", 0.5, 1.0, 0.2222], ["Si", 0.6667, 0.3333, 0.2222], ["Si", 0.8333, 0.6667, 0.2222], ["Si", 0.8333, 0.1667, 0.2222], ["C", 0.1667, 0.6667, 0.2361], ["C", 0.3333, 0.0, 0.2361], ["C", 0.1667, 0.1667, 0.2361], ["C", 0.3333, 0.5, 0.2361], ["C", 0.5, 0.8333, 0.2361], ["C", 0.5, 0.3333, 0.2361], ["C", 0.6667, 0.6667, 0.2361], ["C", 0.8333, 0.0, 0.2361], ["C", 0.6667, 0.1667, 0.2361], ["C", 0.8333, 0.5, 0.2361], ["C", 0.0, 0.8333, 0.2361], ["C", 0.0, 0.3333, 0.2361], ["H", 0.1667, 0.6667, 0.2597], ["H", 0.3333, 0.0, 0.2597], ["H", 0.1667, 0.1667, 0.2597], ["H", 0.3333, 0.5, 0.2597], ["H", 0.5, 0.8333, 0.2597], ["H", 0.5, 0.3333, 0.2597], ["H", 0.6667, 0.6667, 0.2597], ["H", 0.8333, 0.0, 0.2597], ["H", 0.6667, 0.1667, 0.2597], ["H", 0.8333, 0.5, 0.2597], ["H", 0.0, 0.8333, 0.2597], ["H", 0.0, 0.3333, 0.2597], ["Ga", 0.2891, 0.5919, 0.8481], ["Ga", 0.9759, 0.0122, 0.7666], ["O", 0.8007, 0.0706, 0.9011], ["O", 0.2317, 0.8314, 0.7499], ["O", 0.4657, 0.478, 0.6411], ["O", 0.0105, 0.0034, 0.9639], ["O", 0.523, 0.5075, 0.9629], ["O", 0.0278, 0.9201, 0.7384], ["O", 0.164, 0.3235, 0.9635], ["O", 0.7731, 0.4054, 0.8], ["O", 0.3237, 0.1692, 0.9648], ["Ga", 0.8367, 0.9308, 0.8867], ["O", 0.1261, 0.9959, 0.7965], ["Ga", 0.1701, 0.0898, 0.8831], ["O", 0.1133, 0.1868, 0.75], ["O", 0.3196, 0.678, 0.9632], ["Ga", 0.5178, 0.2272, 0.878], ["O", 0.827, 0.1831, 0.6404], ["O", 0.0694, 0.6321, 0.8001], ["O", 0.239, 0.5881, 0.9085], ["O", 0.6401, 0.0192, 0.6912], ["O", 0.8412, 0.6885, 0.9631], ["Ga", 0.3254, 0.5201, 0.6646], ["O", 0.8226, 0.933, 0.7919], ["O", 0.1529, 0.2338, 0.906], ["Ga", 0.7137, 0.7931, 0.8212], ["O", 0.1738, 0.9149, 0.8607], ["Ga", 0.6855, 0.7013, 0.941], ["Nb", 0.7609, 0.1276, 0.7261], ["O", 0.0547, 0.7051, 0.9116], ["Nb", 0.4147, 0.5386, 0.7808], ["Nb", 0.1263, 0.1324, 0.7114], ["Ga", 0.5763, 0.6257, 0.885], ["O", 0.9961, 0.4789, 0.6409], ["O", 0.3449, 0.8712, 0.6864], ["Ga", 0.1597, 0.1684, 0.9448], ["O", 0.2986, 0.2904, 0.6985], ["O", 0.8732, 0.6032, 0.758], ["Ga", 0.5578, 0.6721, 0.7229], ["Nb", 0.7957, 0.2117, 0.9231], ["O", 0.9974, 0.1731, 0.6916], ["O", 0.4892, 0.0147, 0.963], ["O", 0.8212, 0.2934, 0.6913], ["O", 0.6613, 0.8278, 0.9647], ["O", 0.353, 0.9018, 0.7985], ["O", 0.8537, 0.8256, 0.9161], ["Ga", 0.8042, 0.4024, 0.7584], ["O", 0.4368, 0.2139, 0.9154], ["O", 0.9954, 0.9775, 0.6421], ["O", 0.3423, 0.6729, 0.6405], ["O", 0.4488, 0.1879, 0.7948], ["Nb", 0.2364, 0.695, 0.7792], ["O", 0.1654, 0.3512, 0.6411], ["Ga", 0.4017, 0.3694, 0.8409], ["O", 0.175, 0.8561, 0.6399], ["Nb", 0.9975, 0.3464, 0.6699], ["Nb", 0.3013, 0.0333, 0.7761], ["O", 0.4999, 0.0125, 0.6404], ["O", 0.6033, 0.8985, 0.8161], ["O", 0.3443, 0.6458, 0.8088], ["Ga", 0.139, 0.3906, 0.894], ["O", 0.5198, 0.7508, 0.7572], ["O", 0.3348, 0.7779, 0.8584], ["O", 0.5902, 0.4578, 0.692], ["Ga", 0.5006, 0.8411, 0.6692], ["O", 0.1683, 0.8535, 0.9636], ["O", 0.4195, 0.5289, 0.8609], ["O", 0.5855, 0.3868, 0.8482], ["O", 0.4689, 0.4814, 0.7436], ["O", 0.6806, 0.2529, 0.9001], ["O", 0.8783, 0.7446, 0.8224], ["O", 0.889, 0.3045, 0.7467], ["O", 0.9897, 0.5055, 0.965], ["O", 0.3306, 0.123, 0.7396], ["O", 0.9753, 0.3753, 0.9133], ["O", 0.6399, 0.8445, 0.6425], ["Ga", 0.0843, 0.5706, 0.9317], ["O", 0.8503, 0.6706, 0.641], ["Ga", 0.4065, 0.7523, 0.9281], ["O", 0.2432, 0.5478, 0.7597], ["O", 0.8207, 0.1706, 0.9631], ["Ga", 0.2142, 0.8071, 0.8864], ["Ga", 0.1925, 0.8384, 0.7099], ["O", 0.4565, 0.6682, 0.6904], ["Ga", 0.464, 0.9268, 0.8332], ["O", 0.6359, 0.5361, 0.9115], ["Ga", 0.8905, 0.7306, 0.7273], ["Ga", 0.8847, 0.6094, 0.7997], ["Ga", 0.65, 0.9247, 0.7753], ["Ga", 0.0451, 0.9108, 0.8339], ["O", 0.5909, 0.6228, 0.8013], ["O", 0.6668, 0.3355, 0.962], ["O", 0.5487, 0.1184, 0.846], ["Ga", 0.3363, 0.0181, 0.664], ["O", 0.7408, 0.7399, 0.7144], ["O", 0.6253, 0.3221, 0.7429], ["O", 0.1605, 0.4751, 0.6889], ["O", 0.1734, 0.9913, 0.689], ["O", 0.659, 0.3241, 0.6395], ["Nb", 0.4859, 0.3242, 0.7202], ["Ga", 0.6626, 0.1706, 0.6646], ["Ga", 0.5107, 0.3427, 0.6581], ["O", 0.4953, 0.1872, 0.6852], ["O", 0.8262, 0.0106, 0.7391], ["Ga", 0.5536, 0.3787, 0.9381], ["O", 0.1295, 0.4235, 0.8553], ["O", 0.9953, 0.016, 0.8605], ["Ga", 0.0014, 0.8223, 0.6606], ["O", 0.3668, 0.8958, 0.9131], ["O", 0.6177, 0.0601, 0.7561], ["O", 0.3481, 0.1735, 0.6396], ["O", 0.0024, 0.7187, 0.6965], ["O", 0.1668, 0.005, 0.9194], ["Ga", 0.6076, 0.275, 0.8195], ["O", 0.5555, 0.7364, 0.9135], ["Ga", 0.0078, 0.8305, 0.9382], ["O", 0.332, 0.3745, 0.8043], ["O", 0.3289, 0.1987, 0.8603], ["O", 0.7033, 0.785, 0.8618], ["Ga", 0.3476, 0.0257, 0.9402]]}, "structure_after_r2scan": {"lattice_angstrom": [[9.228, 5.328, 0.0], [-9.228, 5.328, 0.0], [0.0, 0.0, 45.331]], "sites_fractional": [["Si", 0.9983, 0.498, 0.6043], ["Si", 0.1663, 0.8344, 0.6032], ["Si", 0.9969, 0.9934, 0.6072], ["Si", 0.1651, 0.3346, 0.6046], ["Si", 0.3341, 0.6699, 0.6042], ["Si", 0.3326, 0.1665, 0.604], ["Si", 0.495, 0.4994, 0.6042], ["Si", 0.6615, 0.8344, 0.6073], ["Si", 0.5001, 0.0011, 0.6031], ["Si", 0.6674, 0.3328, 0.6034], ["Si", 0.8336, 0.6662, 0.6055], ["Si", 0.8336, 0.1671, 0.6042], ["C", 0.1655, 0.6663, 0.5911], ["C", 0.3334, 0.001, 0.5902], ["C", 0.1643, 0.1655, 0.5924], ["C", 0.3313, 0.5011, 0.5905], ["C", 0.4987, 0.8348, 0.5903], ["C", 0.4998, 0.3343, 0.5907], ["C", 0.6647, 0.667, 0.5926], ["C", 0.8324, 0.9985, 0.5925], ["C", 0.6668, 0.1666, 0.5901], ["C", 0.8326, 0.4994, 0.5908], ["C", 0.9989, 0.8319, 0.5903], ["C", 0.9996, 0.3326, 0.5902], ["Si", 0.1662, 0.6663, 0.5491], ["Si", 0.3332, 0.0001, 0.5487], ["Si", 0.1655, 0.1659, 0.5497], ["Si", 0.3329, 0.5003, 0.5489], ["Si", 0.5, 0.8336, 0.549], ["Si", 0.5001, 0.3338, 0.5489], ["Si", 0.6664, 0.6671, 0.55], ["Si", 0.8332, 0.9992, 0.55], ["Si", 0.6669, 0.1665, 0.5487], ["Si", 0.8333, 0.5001, 0.5491], ["Si", 0.9994, 0.8331, 0.5491], ["Si", 0.0, 0.3329, 0.5489], ["C", 0.1667, 0.5, 0.5352], ["C", 0.3333, 0.8333, 0.5352], ["C", 0.1667, 1.0, 0.5352], ["C", 0.3333, 0.3333, 0.5352], ["C", 0.5, 0.6667, 0.5352], ["C", 0.5, 0.1667, 0.5352], ["C", 0.6667, 0.5, 0.5352], ["C", 0.8333, 0.8333, 0.5352], ["C", 0.6667, 1.0, 0.5352], ["C", 0.8333, 0.3333, 0.5352], ["C", 0.0, 0.6667, 0.5352], ["C", 0.0, 0.1667, 0.5352], ["Si", 0.1667, 0.5, 0.4934], ["Si", 0.3333, 0.8333, 0.4934], ["Si", 0.1667, 1.0, 0.4934], ["Si", 0.3333, 0.3333, 0.4934], ["Si", 0.5, 0.6667, 0.4934], ["Si", 0.5, 0.1667, 0.4934], ["Si", 0.6667, 0.5, 0.4934], ["Si", 0.8333, 0.8333, 0.4934], ["Si", 0.6667, 1.0, 0.4934], ["Si", 0.8333, 0.3333, 0.4934], ["Si", 0.0, 0.6667, 0.4934], ["Si", 0.0, 0.1667, 0.4934], ["C", 0.1667, 0.6667, 0.4795], ["C", 0.3333, 0.0, 0.4795], ["C", 0.1667, 0.1667, 0.4795], ["C", 0.3333, 0.5, 0.4795], ["C", 0.5, 0.8333, 0.4795], ["C", 0.5, 0.3333, 0.4795], ["C", 0.6667, 0.6667, 0.4795], ["C", 0.8333, 0.0, 0.4795], ["C", 0.6667, 0.1667, 0.4795], ["C", 0.8333, 0.5, 0.4795], ["C", 0.0, 0.8333, 0.4795], ["C", 0.0, 0.3333, 0.4795], ["Si", 0.1667, 0.6667, 0.4379], ["Si", 0.3333, 0.0, 0.4379], ["Si", 0.1667, 0.1667, 0.4379], ["Si", 0.3333, 0.5, 0.4379], ["Si", 0.5, 0.8333, 0.4379], ["Si", 0.5, 0.3333, 0.4379], ["Si", 0.6667, 0.6667, 0.4379], ["Si", 0.8333, 0.0, 0.4379], ["Si", 0.6667, 0.1667, 0.4379], ["Si", 0.8333, 0.5, 0.4379], ["Si", 0.0, 0.8333, 0.4379], ["Si", 0.0, 0.3333, 0.4379], ["C", 1.0, 0.5, 0.4241], ["C", 0.1667, 0.8333, 0.4241], ["C", 0.0, 0.0, 0.4241], ["C", 0.1667, 0.3333, 0.4241], ["C", 0.3333, 0.6667, 0.4241], ["C", 0.3333, 0.1667, 0.4241], ["C", 0.5, 0.5, 0.4241], ["C", 0.6667, 0.8333, 0.4241], ["C", 0.5, 1.0, 0.4241], ["C", 0.6667, 0.3333, 0.4241], ["C", 0.8333, 0.6667, 0.4241], ["C", 0.8333, 0.1667, 0.4241], ["Si", 1.0, 0.5, 0.3824], ["Si", 0.1667, 0.8333, 0.3824], ["Si", 0.0, 0.0, 0.3824], ["Si", 0.1667, 0.3333, 0.3824], ["Si", 0.3333, 0.6667, 0.3824], ["Si", 0.3333, 0.1667, 0.3824], ["Si", 0.5, 0.5, 0.3824], ["Si", 0.6667, 0.8333, 0.3824], ["Si", 0.5, 1.0, 0.3824], ["Si", 0.6667, 0.3333, 0.3824], ["Si", 0.8333, 0.6667, 0.3824], ["Si", 0.8333, 0.1667, 0.3824], ["C", 0.1667, 0.6667, 0.3684], ["C", 0.3333, 0.0, 0.3684], ["C", 0.1667, 0.1667, 0.3684], ["C", 0.3333, 0.5, 0.3684], ["C", 0.5, 0.8333, 0.3684], ["C", 0.5, 0.3333, 0.3684], ["C", 0.6667, 0.6667, 0.3684], ["C", 0.8333, 0.0, 0.3684], ["C", 0.6667, 0.1667, 0.3684], ["C", 0.8333, 0.5, 0.3684], ["C", 0.0, 0.8333, 0.3684], ["C", 0.0, 0.3333, 0.3684], ["H", 0.1667, 0.6667, 0.3448], ["H", 0.3333, 0.0, 0.3448], ["H", 0.1667, 0.1667, 0.3448], ["H", 0.3333, 0.5, 0.3448], ["H", 0.5, 0.8333, 0.3448], ["H", 0.5, 0.3333, 0.3448], ["H", 0.6667, 0.6667, 0.3448], ["H", 0.8333, 0.0, 0.3448], ["H", 0.6667, 0.1667, 0.3448], ["H", 0.8333, 0.5, 0.3448], ["H", 0.0, 0.8333, 0.3448], ["H", 0.0, 0.3333, 0.3448], ["Si", 0.9993, 0.4989, 0.0003], ["Si", 0.168, 0.8353, 0.0006], ["Si", 0.001, 0.9995, 0.9998], ["Si", 0.1669, 0.3311, 0.9991], ["Si", 0.3307, 0.6659, 0.9996], ["Si", 0.3341, 0.1669, 0.0013], ["Si", 0.5036, 0.4991, 0.9993], ["Si", 0.6636, 0.8308, 0.0003], ["Si", 0.4995, 0.9988, 0.9999], ["Si", 0.6667, 0.3323, 0.9991], ["Si", 0.8365, 0.6679, 0.0004], ["Si", 0.8312, 0.1644, 0.9993], ["C", 0.1664, 0.6668, 0.0139], ["C", 0.335, 0.0008, 0.0141], ["C", 0.167, 0.1661, 0.0142], ["C", 0.3347, 0.5001, 0.0123], ["C", 0.4983, 0.832, 0.0136], ["C", 0.5006, 0.333, 0.0139], ["C", 0.6679, 0.6665, 0.0137], ["C", 0.8324, 0.9983, 0.0129], ["C", 0.6664, 0.1656, 0.0133], ["C", 0.8326, 0.4991, 0.0136], ["C", 0.0012, 0.8339, 0.0141], ["C", 0.9996, 0.331, 0.0131], ["Si", 0.1667, 0.6667, 0.0555], ["Si", 0.3337, 0.0002, 0.0557], ["Si", 0.1666, 0.1666, 0.0556], ["Si", 0.3336, 0.4999, 0.0549], ["Si", 0.4994, 0.8329, 0.0554], ["Si", 0.5002, 0.3334, 0.0555], ["Si", 0.6668, 0.6664, 0.0554], ["Si", 0.8332, 0.9997, 0.0551], ["Si", 0.6667, 0.1666, 0.0552], ["Si", 0.8329, 0.4996, 0.0553], ["Si", 0.0002, 0.8334, 0.0556], ["Si", 0.9997, 0.3325, 0.0551], ["C", 0.1667, 0.5, 0.0693], ["C", 0.3333, 0.8333, 0.0693], ["C", 0.1667, 1.0, 0.0693], ["C", 0.3333, 0.3333, 0.0693], ["C", 0.5, 0.6667, 0.0693], ["C", 0.5, 0.1667, 0.0693], ["C", 0.6667, 0.5, 0.0693], ["C", 0.8333, 0.8333, 0.0693], ["C", 0.6667, 1.0, 0.0693], ["C", 0.8333, 0.3333, 0.0693], ["C", 0.0, 0.6667, 0.0693], ["C", 0.0, 0.1667, 0.0693], ["Si", 0.1667, 0.5, 0.1111], ["Si", 0.3333, 0.8333, 0.1111], ["Si", 0.1667, 1.0, 0.1111], ["Si", 0.3333, 0.3333, 0.1111], ["Si", 0.5, 0.6667, 0.1111], ["Si", 0.5, 0.1667, 0.1111], ["Si", 0.6667, 0.5, 0.1111], ["Si", 0.8333, 0.8333, 0.1111], ["Si", 0.6667, 1.0, 0.1111], ["Si", 0.8333, 0.3333, 0.1111], ["Si", 0.0, 0.6667, 0.1111], ["Si", 0.0, 0.1667, 0.1111], ["C", 0.1667, 0.6667, 0.125], ["C", 0.3333, 0.0, 0.125], ["C", 0.1667, 0.1667, 0.125], ["C", 0.3333, 0.5, 0.125], ["C", 0.5, 0.8333, 0.125], ["C", 0.5, 0.3333, 0.125], ["C", 0.6667, 0.6667, 0.125], ["C", 0.8333, 0.0, 0.125], ["C", 0.6667, 0.1667, 0.125], ["C", 0.8333, 0.5, 0.125], ["C", 0.0, 0.8333, 0.125], ["C", 0.0, 0.3333, 0.125], ["Si", 0.1667, 0.6667, 0.1666], ["Si", 0.3333, 0.0, 0.1666], ["Si", 0.1667, 0.1667, 0.1666], ["Si", 0.3333, 0.5, 0.1666], ["Si", 0.5, 0.8333, 0.1666], ["Si", 0.5, 0.3333, 0.1666], ["Si", 0.6667, 0.6667, 0.1666], ["Si", 0.8333, 0.0, 0.1666], ["Si", 0.6667, 0.1667, 0.1666], ["Si", 0.8333, 0.5, 0.1666], ["Si", 0.0, 0.8333, 0.1666], ["Si", 0.0, 0.3333, 0.1666], ["C", 1.0, 0.5, 0.1804], ["C", 0.1667, 0.8333, 0.1804], ["C", 0.0, 0.0, 0.1804], ["C", 0.1667, 0.3333, 0.1804], ["C", 0.3333, 0.6667, 0.1804], ["C", 0.3333, 0.1667, 0.1804], ["C", 0.5, 0.5, 0.1804], ["C", 0.6667, 0.8333, 0.1804], ["C", 0.5, 1.0, 0.1804], ["C", 0.6667, 0.3333, 0.1804], ["C", 0.8333, 0.6667, 0.1804], ["C", 0.8333, 0.1667, 0.1804], ["Si", 1.0, 0.5, 0.2222], ["Si", 0.1667, 0.8333, 0.2222], ["Si", 0.0, 0.0, 0.2222], ["Si", 0.1667, 0.3333, 0.2222], ["Si", 0.3333, 0.6667, 0.2222], ["Si", 0.3333, 0.1667, 0.2222], ["Si", 0.5, 0.5, 0.2222], ["Si", 0.6667, 0.8333, 0.2222], ["Si", 0.5, 1.0, 0.2222], ["Si", 0.6667, 0.3333, 0.2222], ["Si", 0.8333, 0.6667, 0.2222], ["Si", 0.8333, 0.1667, 0.2222], ["C", 0.1667, 0.6667, 0.2361], ["C", 0.3333, 0.0, 0.2361], ["C", 0.1667, 0.1667, 0.2361], ["C", 0.3333, 0.5, 0.2361], ["C", 0.5, 0.8333, 0.2361], ["C", 0.5, 0.3333, 0.2361], ["C", 0.6667, 0.6667, 0.2361], ["C", 0.8333, 0.0, 0.2361], ["C", 0.6667, 0.1667, 0.2361], ["C", 0.8333, 0.5, 0.2361], ["C", 0.0, 0.8333, 0.2361], ["C", 0.0, 0.3333, 0.2361], ["H", 0.1667, 0.6667, 0.2597], ["H", 0.3333, 0.0, 0.2597], ["H", 0.1667, 0.1667, 0.2597], ["H", 0.3333, 0.5, 0.2597], ["H", 0.5, 0.8333, 0.2597], ["H", 0.5, 0.3333, 0.2597], ["H", 0.6667, 0.6667, 0.2597], ["H", 0.8333, 0.0, 0.2597], ["H", 0.6667, 0.1667, 0.2597], ["H", 0.8333, 0.5, 0.2597], ["H", 0.0, 0.8333, 0.2597], ["H", 0.0, 0.3333, 0.2597], ["Ga", 0.3114, 0.555, 0.8462], ["Ga", 0.0185, 0.9653, 0.7691], ["O", 0.846, 0.0467, 0.8997], ["O", 0.2643, 0.7971, 0.7487], ["O", 0.4658, 0.4745, 0.6409], ["O", 0.0123, 0.0039, 0.9637], ["O", 0.5269, 0.5014, 0.9629], ["O", 0.0538, 0.8621, 0.7408], ["O", 0.1699, 0.32, 0.9632], ["O", 0.7974, 0.3651, 0.7986], ["O", 0.3337, 0.1667, 0.964], ["Ga", 0.8614, 0.8959, 0.8844], ["O", 0.1554, 0.9531, 0.7986], ["Ga", 0.1936, 0.0842, 0.8848], ["O", 0.136, 0.1417, 0.7519], ["O", 0.3216, 0.6699, 0.9624], ["Ga", 0.5339, 0.1793, 0.8779], ["O", 0.8325, 0.1851, 0.6402], ["O", 0.107, 0.6048, 0.7967], ["O", 0.2501, 0.5746, 0.9059], ["O", 0.653, 0.0098, 0.6886], ["O", 0.8445, 0.6826, 0.964], ["Ga", 0.3249, 0.5186, 0.6629], ["O", 0.8406, 0.8732, 0.7856], ["O", 0.1818, 0.2302, 0.906], ["Ga", 0.7427, 0.7503, 0.8191], ["O", 0.2059, 0.838, 0.8582], ["Ga", 0.6912, 0.6829, 0.9408], ["Nb", 0.805, 0.0999, 0.7195], ["O", 0.0878, 0.6897, 0.9148], ["Nb", 0.431, 0.4913, 0.7811], ["Nb", 0.1089, 0.1041, 0.7109], ["Ga", 0.5805, 0.6098, 0.8853], ["O", 0.9973, 0.4836, 0.6403], ["O", 0.3467, 0.8649, 0.687], ["Ga", 0.1661, 0.1609, 0.9456], ["O", 0.2917, 0.2586, 0.7031], ["O", 0.8915, 0.5585, 0.7565], ["Ga", 0.5572, 0.5946, 0.7156], ["Nb", 0.824, 0.1809, 0.9213], ["O", 0.0058, 0.187, 0.6908], ["O", 0.4882, 0.9848, 0.9634], ["O", 0.8233, 0.2876, 0.691], ["O", 0.6441, 0.8151, 0.9639], ["O", 0.3871, 0.8617, 0.7976], ["O", 0.8653, 0.7962, 0.9161], ["Ga", 0.815, 0.3584, 0.7562], ["O", 0.4539, 0.1905, 0.9146], ["O", 0.9964, 0.9712, 0.6428], ["O", 0.3451, 0.6748, 0.6406], ["O", 0.4787, 0.144, 0.7941], ["Nb", 0.2727, 0.6525, 0.7746], ["O", 0.1662, 0.3519, 0.6412], ["Ga", 0.4297, 0.3308, 0.8415], ["O", 0.1758, 0.8494, 0.6396], ["Nb", 0.0013, 0.3554, 0.6695], ["Nb", 0.3276, 0.984, 0.7774], ["O", 0.5018, 0.0101, 0.6403], ["O", 0.64, 0.8621, 0.8139], ["O", 0.3641, 0.6022, 0.808], ["Ga", 0.1525, 0.3801, 0.8934], ["O", 0.4995, 0.6946, 0.7591], ["O", 0.3936, 0.743, 0.8598], ["O", 0.571, 0.4414, 0.6941], ["Ga", 0.5039, 0.8312, 0.6698], ["O", 0.1749, 0.8492, 0.9643], ["O", 0.4344, 0.486, 0.8611], ["O", 0.6071, 0.3389, 0.8486], ["O", 0.4752, 0.4309, 0.7447], ["O", 0.692, 0.2018, 0.9002], ["O", 0.9062, 0.7026, 0.8215], ["O", 0.906, 0.2672, 0.744], ["O", 0.9986, 0.4999, 0.9649], ["O", 0.3525, 0.0759, 0.7404], ["O", 0.9927, 0.3515, 0.9149], ["O", 0.6406, 0.8368, 0.6424], ["Ga", 0.1364, 0.574, 0.9377], ["O", 0.8461, 0.6659, 0.6411], ["Ga", 0.4817, 0.8031, 0.9388], ["O", 0.2472, 0.4837, 0.76], ["O", 0.8184, 0.1532, 0.9627], ["Ga", 0.2525, 0.7519, 0.8879], ["Ga", 0.1918, 0.8275, 0.712], ["O", 0.4639, 0.6517, 0.69], ["Ga", 0.4986, 0.8844, 0.8322], ["O", 0.6353, 0.5154, 0.912], ["Ga", 0.8926, 0.6878, 0.7277], ["Ga", 0.9206, 0.5716, 0.7976], ["Ga", 0.6625, 0.8592, 0.7721], ["Ga", 0.0786, 0.8558, 0.8365], ["O", 0.6109, 0.5797, 0.8006], ["O", 0.6613, 0.3259, 0.9633], ["O", 0.5751, 0.0759, 0.8454], ["Ga", 0.3341, 0.0031, 0.6627], ["O", 0.7367, 0.7053, 0.7278], ["O", 0.6369, 0.2888, 0.7405], ["O", 0.1655, 0.4835, 0.6883], ["O", 0.1682, 0.9771, 0.689], ["O", 0.6582, 0.3215, 0.6402], ["Nb", 0.4779, 0.2669, 0.7212], ["Ga", 0.6688, 0.1648, 0.6637], ["Ga", 0.5109, 0.3414, 0.6585], ["O", 0.4982, 0.1755, 0.6852], ["O", 0.8939, 0.9899, 0.726], ["Ga", 0.5488, 0.3595, 0.9383], ["O", 0.1418, 0.3984, 0.8543], ["O", 0.0289, 0.9708, 0.8609], ["Ga", 0.0026, 0.8116, 0.6602], ["O", 0.3958, 0.8856, 0.9137], ["O", 0.6709, 0.0046, 0.7503], ["O", 0.3497, 0.1687, 0.6406], ["O", 0.0046, 0.6993, 0.6947], ["O", 0.1755, 0.9883, 0.9195], ["Ga", 0.6366, 0.234, 0.8193], ["O", 0.5704, 0.7268, 0.9139], ["Ga", 0.0207, 0.7995, 0.9361], ["O", 0.3517, 0.3297, 0.8059], ["O", 0.3458, 0.1523, 0.8599], ["O", 0.7241, 0.7504, 0.8604], ["Ga", 0.3529, 0.0095, 0.9387]]}, "definitions": "The barrier for holes is the channel's valence edge less the insulator's, and that for electrons is the insulator's conduction edge less the channel's. By our own rule, the glass's valence edge passes over one filled level for every 20 anions, which in oxides usually puts it 0.2 to 0.7 eV under the highest, and with nitrogen can put it further. Its conduction edge passes over up to as many empty levels that are spread over fewer than ten atoms.", "run_times": ["r²SCAN and HSE06 on the channel's crystal (8 atoms): 8 s on 16 vCPUs (Intel Xeon).", "melt, quench and vibrations of the glass with PET-MAD, 6 runs (119 atoms): 2,538 to 2,994 s each on 4 vCPUs (AMD EPYC).", "r²SCAN relaxation of the glass in the DFT code, 6 runs (119 atoms): 226 to 784 s each on 16 vCPUs (AMD EPYC).", "levels of the glass in the DFT code, once with HSE06 and twice with dielectric-dependent PBE0, 6 runs (119 atoms): 378 to 863 s each on 16 vCPUs (AMD EPYC, Intel Xeon).", "melt and quench of the insulator on the channel with PET-MAD, 10 runs (288 atoms): 868 to 2,903 s each on 16 vCPUs (AMD EPYC, Intel Xeon).", "r²SCAN relaxation of the stack in the DFT code, 10 runs (384 atoms): 240 to 805 s each on 16 vCPUs (AMD EPYC, Intel Xeon)."]}